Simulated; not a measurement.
{"formula": "C16H14N4", "space_group": "P-1", "property": "Bader charges", "method": {"name": "r²SCAN+rVV10, with Bader's analysis of the density", "program": "our DFT code", "known_error": "In our tests on over 100 crystals, our DFT code's and VASP's mean charges of an element differed by 0.01 e in the median, and by about 0.3 e at most, in perchlorates, where our DFT code's match a calculation with all the electrons."}, "notes": ["Sites are numbered by element in the order of the structure's list, and are given only where an element's atoms differ by 0.05 e or more.", "A Bader charge is not an oxidation state: in a salt it's usually smaller, and in an alloy it also counts how the atoms share the space.", "Our own script averages the atoms' charges, and gives any maximum of the density on a bond between two like atoms of a non-metal or metalloid to those atoms.", "The remaining notes are on the crystal's structure and ground state.", "In a crystal of molecules, the gap in r²SCAN+rVV10 was typically 35 to 45% narrower than by G₀W₀ in our tests."], "values": {"mean_charges_e": {"C": 0.23, "H": 0.12, "N": -1.34}, "charges_of_unlike_sites_e": {"C1": -0.02, "C2": -0.04, "C3": 0.42, "C4": 1.03, "C5": 0.55, "C6": -0.02, "C7": 0.54, "C8": -0.02, "C9": -0.03, "C10": -0.02, "C11": 1.03, "C12": 0.41, "C13": -0.02, "C14": -0.03, "C15": -0.03, "C16": -0.03, "H1": 0.05, "H2": 0.05, "H3": 0.49, "H4": 0.04, "H5": 0.5, "H6": 0.05, "H7": 0.04, "H8": 0.06, "H9": 0.04, "H10": 0.06, "H11": 0.07, "H12": 0.06, "H13": 0.05, "H14": 0.06}, "mean_basin_volumes_Å3": {"C": 10.4, "H": 5.9, "N": 14.9}}, "structure": {"cell": {"a": 7.433, "b": 8.769, "c": 10.249, "alpha": 103.21, "beta": 97.76, "gamma": 102.97}, "sites": [["C", "2i", -0.0034, 0.3377, 0.4673], ["C", "2i", 0.0069, 0.5823, 0.6344], ["C", "2i", 0.0042, 0.4178, 0.6035], ["C", "2i", 0.097, 0.3753, 0.8316], ["C", "2i", 0.1571, 0.2973, 0.0295], ["C", "2i", 0.2244, 0.5286, 0.8927], ["C", "2i", 0.2608, 0.0924, 0.5509], ["C", "2i", 0.2798, 0.4463, 0.099], ["C", "2i", 0.3138, 0.5634, 0.027], ["C", "2i", 0.3064, 0.9645, 0.9652], ["C", "2i", 0.3264, 0.0832, 0.3365], ["C", "2i", 0.3917, 0.006, 0.1034], ["C", "2i", 0.4024, 0.2335, 0.6118], ["C", "2i", 0.4119, 0.9584, 0.8636], ["C", "2i", 0.4689, 0.2296, 0.3887], ["C", "2i", 0.493, 0.6966, 0.4728], ["H", "2i", -0.0019, 0.2112, 0.4419], ["H", "2i", 0.0048, 0.6467, 0.7375], ["H", "2i", 0.0668, 0.7942, 0.3379], ["H", "2i", 0.1305, 0.2008, 0.0804], ["H", "2i", 0.1504, 0.9128, 0.1703], ["H", "2i", 0.17, 0.0377, 0.6118], ["H", "2i", 0.1547, 0.9393, 0.9373], ["H", "2i", 0.2541, 0.6178, 0.836], ["H", "2i", 0.3477, 0.4679, 0.2042], ["H", "2i", 0.3412, 0.9297, 0.7581], ["H", "2i", 0.3831, 0.5838, 0.432], ["H", "2i", 0.4118, 0.6817, 0.0741], ["H", "2i", 0.4254, 0.2881, 0.7206], ["H", "2i", 0.4543, 0.7157, 0.6788], ["N", "2i", -0.0009, 0.3278, 0.6997], ["N", "2i", 0.0664, 0.2609, 0.9002], ["N", "2i", 0.2224, 0.0171, 0.4175], ["N", "2i", 0.277, 0.0016, 0.2004]], "relaxed_in": "r²SCAN+rVV10", "starting_structure": "a measured one from the Crystallography Open Database"}, "ground_state": {"method": "r²SCAN+rVV10", "program": "our DFT code", "energy_above_hull_meV_per_atom": 183, "magnetic_order": "none"}, "notes_on_the_results": {"notes": ["The remaining notes are on the crystal's structure and ground state.", "Its volume ends 6% smaller than in the measured structure from which it began. The calculation leaves out thermal and zero-point expansion."]}, "run_times": {"this_property": ["Our DFT code, r²SCAN+rVV10 single point with Bader charges (68 atoms, 75 k-points): 38 s on 16 vCPUs (AMD EPYC)."]}}